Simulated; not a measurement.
{"formula": "Ba2Sr3Ga4", "space_group": "P2_1/c", "property": "relaxed structure and formation energy", "method": {"name": "r²SCAN", "program": "dft", "known_error": "On alloys and other crystals with few anions or none in our tests, it missed measured formation enthalpies by 0.05 eV per atom and volumes by 1.5% on average. Its competing phases and elements may have used any of our builds. Put on one zero, their energies agreed within 0.13 meV per atom in nine of ten, but about one magnetic run in fifty ended in another state."}, "notes": ["A learned potential took the relaxation's first steps, and DFT finished it. No distortion of lower symmetry was looked for, except any that an order of spins or orbitals brings, so the crystal may be unstable against one.", "The hull is built from a list of measured and predicted phases of these elements, in the same method. Most of those were relaxed by a learned potential and then loosely by DFT, which in a few left the potential's cell as it was.", "The states at the Fermi level are averaged over about 0.1 eV.", "A label such as Sr1 counts that element's sites, in the structure's order.", "The formation energy is relative to bcc Ba, fcc Sr (ferromagnetic in r²SCAN, unlike the real metal; the moments lower that metal by about 8 meV per Sr atom) and α-Ga.", "Our list of phases has no other structure of this formula, so none was compared."], "values": {"formation_energy_eV_per_atom": -0.418, "energy_above_hull_meV_per_atom": 37, "cohesive_energy_eV_per_atom": 2.73, "band_gap_eV": 0.0, "states_at_fermi_level_per_eV_per_atom": 0.64, "unenhanced_sommerfeld_coefficient_mJ_per_K2_per_mol_of_atoms": 1.5, "density_g_per_cm3": 4.15, "volume_Å3_per_atom": 36.3, "magnetic_order": "none", "dimensions_of_bonding": 3, "is_polar": false, "nearest_neighbours_Å": {"Ga–Ga": 2.43, "Sr–Ga": 3.31, "Ba–Ga": 3.47}, "neighbours": {"Ba": "6 Ga at 3.47 to 3.68 Å and 3 Sr (1 at 3.98, 1 at 4.08 and 1 at 4.26 Å)", "Sr1": "6 Ga (2 at 3.49, 2 at 3.58 and 2 at 3.71 Å), 4 Sr (2 at 3.88 and 2 at 3.90 Å) and 4 Ba (2 at 3.98 and 2 at 4.08 Å)", "Sr2": "6 Ga at 3.31 to 3.45 Å, 2 Sr at 3.88 and 3.90 Å and 1 Ba at 4.26 Å", "Ga1": "1 Ga at 2.43 Å, 5 Sr at 3.42 to 3.71 Å and 3 Ba (1 at 3.57, 1 at 3.62 and 1 at 3.68 Å)", "Ga2": "1 Ga at 2.43 Å, 4 Sr at 3.31 to 3.49 Å and 3 Ba (1 at 3.47, 1 at 3.55 and 1 at 3.57 Å)"}, "lowest_mixture_of_other_formulas": [{"formula": "Sr8Ga7", "space_group": "P2_13", "share_of_atoms": 0.613, "formation_energy_eV_per_atom": -0.481, "structure_is_from": "the Materials Project"}, {"formula": "Ba8Ga7", "space_group": "P2_13", "share_of_atoms": 0.339, "formation_energy_eV_per_atom": -0.468, "structure_is_from": "the Materials Project"}, {"formula": "Ba13Sr2", "space_group": "P-1", "share_of_atoms": 0.048, "formation_energy_eV_per_atom": -0.022, "structure_is_from": "Alexandria"}], "energy_above_that_mixture_meV_per_atom": 37}, "structure": {"cell": {"a": 8.686, "b": 8.67, "c": 8.928, "beta": 103.61}, "sites": [["Ba", "4e", 0.2904, 0.1839, 0.3688], ["Sr", "2a", 0, 0, 0], ["Sr", "4e", 0.2604, 0.6863, 0.2468], ["Ga", "4e", 0.0031, 0.5989, 0.9046], ["Ga", "4e", 0.4124, 0.5241, 0.5853]], "relaxed_in": "r²SCAN", "before_relaxation": {"source": "a calculated one from the Alexandria database", "space_group": "P2_1/c", "cell": {"a": 8.762, "b": 8.743, "c": 8.881, "beta": 104.1}, "sites": [["Ba", "4e", 0.2935, 0.1809, 0.3781], ["Sr", "2a", 0, 0, 0], ["Sr", "4e", 0.2607, 0.6856, 0.2469], ["Ga", "4e", 0.0007, 0.6019, 0.9029], ["Ga", "4e", 0.4124, 0.5243, 0.5888]]}}, "notes_on_the_results": {"notes": ["No moments survive from a start with parallel spins. The first, coarse run had moments, which died in the relaxation."]}, "run_times": {"relaxation_and_ground_state": ["The learned potential PET-MAD, first guess at the structure, which DFT may not use (18 atoms): 19 s on 4 vCPUs (AMD EPYC).", "r²SCAN single point (18 atoms, 16 k-points, spin-polarised): 80 s on 4 vCPUs (Intel Xeon).", "r²SCAN single point, 2 runs (18 atoms, 48 k-points, light settings): 8 s and 14 s (spin-polarised) on 16 vCPUs (AMD EPYC).", "r²SCAN relaxation, 3 runs (18 atoms): from 19 s (144 k-points, 2 steps) to 82 s (72 k-points, spin-polarised, 7 steps) on 16 vCPUs (AMD EPYC), summing to 2.9 min.", "r²SCAN single point with band energies (18 atoms, 80 k-points, bands at 106 k-points): 33 s on 16 vCPUs (AMD EPYC).", "Together these used 68 vCPU-minutes."]}}